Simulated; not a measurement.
{"formula": "AgWAsO6", "space_group": "P-31c", "property": "electric field gradients and quadrupole couplings", "method": {"name": "r²SCAN", "program": "dft", "known_error": "In our tests on 74 crystals, 83 quadrupole couplings of various elements lay typically 10% from the measured ones, and within 25% four times in five, though small ones can be far off."}, "notes": ["The gradients are for atoms at rest. Vzz is the tensor's principal value of largest size. A coupling is the size of eQVzz/h, for the isotope's tabulated quadrupole moment Q (Stone, IAEA, INDC(NDS)-0833, 2021).", "Spin–orbit coupling is left out, which can move the gradients at and beside W. In our tests it moved some heavy elements' by next to nothing, and Bi's in Bi₂Se₃ by over half.", "We haven't compared a gradient at W with measurement, so the known error doesn't cover it.", "The remaining notes are on the crystal's structure and ground state.", "r²SCAN puts Cu's and Ag's filled d levels too high, so such a compound's gap is typically 0.8 to 1.5 eV too narrow, and can close."], "structure": {"cell": {"a": 5.051, "c": 10.262}, "sites": [["Ag", "2b", 0, 0, 0], ["W", "2c", "1/3", "2/3", 0.25], ["As", "2d", "2/3", "1/3", 0.25], ["O", "12i", 0.0123, 0.3911, 0.6485]], "relaxed_in": "r²SCAN", "starting_structure": "a calculated one from the Alexandria database"}, "values": {"sites": {"Ag": {"Vzz_1e21_V_per_m2": -0.44, "asymmetry": 0.0}, "W": {"Vzz_1e21_V_per_m2": 15.8, "asymmetry": 0.0}, "As": {"Vzz_1e21_V_per_m2": -0.69, "asymmetry": 0.0, "Vzz_axis": "along c", "isotope": "75As", "quadrupole_coupling_size_MHz": 5.2, "highest_NQR_line_MHz": 2.6}, "O": {"Vzz_1e21_V_per_m2": 7.3, "asymmetry": 0.58, "isotope": "17O", "quadrupole_coupling_size_MHz": 4.52, "highest_NQR_line_MHz": 1.28}}}, "ground_state": {"method": "r²SCAN", "program": "dft", "energy_above_hull_meV_per_atom": 100, "magnetic_order": "none"}, "notes_on_the_results": {"notes": ["By Löwdin's projections, As's p orbital along the axis of Vzz holds 0.64 electrons, and the two across it 0.65 each on average. These counts move charge from anions to cations, so they compare only between sites with like neighbours, and to about 0.03 electron. In our tests an imbalance of under 0.2 electron followed the gradient poorly."]}, "run_times": {"this_property": ["r²SCAN single point with electric field gradients (18 atoms, 256 k-points): 15 s on 4 vCPUs (AMD EPYC).", "r²SCAN single point (18 atoms, 256 k-points): 24 s on 4 vCPUs (AMD EPYC).", "Together these used 2.6 vCPU-minutes."]}}